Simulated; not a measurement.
{"formula": "Ti2MoSi6", "space_group": "C222", "property": "relaxed structure and formation energy", "method": {"name": "r²SCAN", "program": "dft", "known_error": "On alloys and other crystals with few anions or none in our tests, it missed measured formation enthalpies by 0.05 eV per atom and volumes by 1.5% on average. Its competing phases and elements may have used any of our builds. Put on one zero, their energies agreed within 0.13 meV per atom in nine of ten, but about one magnetic run in fifty ended in another state."}, "notes": ["A learned potential took the relaxation's first steps, and DFT finished it. No distortion of lower symmetry was looked for, except any that an order of spins or orbitals brings, so the crystal may be unstable against one.", "The hull is built from a list of measured and predicted phases of these elements, in the same method. Most of those were relaxed by a learned potential and then loosely by DFT, which in a few left the potential's cell as it was.", "In our tests the cohesive energies of 22 transition metals missed by 0.4 eV per atom on average, and a compound carries its elements' errors in proportion.", "The states at the Fermi level are averaged over about 0.1 eV.", "A label such as Si1 counts that element's sites, in the structure's order.", "The formation energy is relative to ω-Ti (lower in r²SCAN than its usual form), bcc Mo and diamond Si.", "The TiSi₂ in the mixture lies 23 meV per atom below its usual form, which is in space group Fddd (COD 1532210).", "Our list of phases has no other structure of this formula, so none was compared.", "The relaxed crystal is itself among the listed phases, one from the Materials Project."], "structure": {"cell": {"a": 4.684, "b": 8.126, "c": 6.483}, "sites": [["Ti", "4k", 0.25, 0.25, 0.6661], ["Mo", "2a", 0, 0, 0], ["Si", "4g", 0, 0.3343, 0], ["Si", "8l", 0.2361, 0.4203, 0.3326]], "relaxed_in": "r²SCAN", "before_relaxation": {"source": "a calculated one from the Materials Project", "space_group": "C222", "cell": {"a": 4.687, "b": 8.123, "c": 6.486}, "sites": [["Ti", "4k", 0.25, 0.25, 0.6662], ["Mo", "2a", 0, 0, 0], ["Si", "4g", 0, 0.3344, 0], ["Si", "8l", 0.2364, 0.4202, 0.3327]]}}, "values": {"formation_energy_eV_per_atom": -0.51, "energy_above_hull_meV_per_atom": 12, "cohesive_energy_eV_per_atom": 5.29, "band_gap_eV": 0.0, "states_at_fermi_level_per_eV_per_atom": 0.26, "unenhanced_sommerfeld_coefficient_mJ_per_K2_per_mol_of_atoms": 0.62, "density_g_per_cm3": 4.85, "volume_Å3_per_atom": 13.71, "magnetic_order": "none", "dimensions_of_bonding": 3, "is_polar": false, "nearest_neighbours_Å": {"Si–Si": 2.52, "Ti–Si": 2.55, "Mo–Si": 2.57}, "neighbours": {"Ti": "10 Si at 2.55 to 2.78 Å, 2 Ti at 3.18 Å and 2 Mo at 3.19 Å", "Mo": "10 Si (4 at 2.57, 4 at 2.70 and 2 at 2.72 Å) and 4 Ti at 3.19 Å", "Si1": "5 Si (2 at 2.52, 1 at 2.69 and 2 at 2.71 Å), 2 Ti at 2.55 Å and 3 Mo (2 at 2.70 and 1 at 2.72 Å)", "Si2": "5 Si at 2.52 to 2.79 Å, 4 Ti at 2.57 to 2.78 Å and 1 Mo at 2.57 Å"}, "lowest_mixture_of_other_formulas": [{"formula": "TiSi2", "space_group": "Cmcm", "share_of_atoms": 0.667, "formation_energy_eV_per_atom": -0.547, "structure_is_from": "the Materials Project"}, {"formula": "MoSi2", "space_group": "I4/mmm", "share_of_atoms": 0.333, "formation_energy_eV_per_atom": -0.471, "structure_is_from": "the Materials Project"}], "energy_above_that_mixture_meV_per_atom": 12}, "notes_on_the_results": {"notes": ["No lower state came from starting with parallel spins.", "Its electrons could fill whole bands, but these overlap the next by at least 1.72 eV."]}, "run_times": {"relaxation_and_ground_state": ["The learned potential PET-MAD, first guess at the structure, which DFT may not use (9 atoms): 18 s on 4 vCPUs (AMD EPYC).", "r²SCAN single point, 5 runs (9 atoms): from 9 s (288 k-points, light settings) to 21 s (756 k-points) on 4 vCPUs (AMD EPYC), summing to 76 s.", "r²SCAN relaxation, 2 runs (9 atoms): 9 s (320 k-points, 6 steps) and 13 s (756 k-points, 3 steps) on 16 vCPUs (AMD EPYC).", "r²SCAN single point with band energies (9 atoms, 400 k-points, bands at 301 k-points): 9 s on 16 vCPUs (AMD EPYC).", "Together these used 15 vCPU-minutes."]}}